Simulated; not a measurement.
{"formula": "YScNi2", "space_group": "Fm-3m", "property": "Bader charges", "method": {"name": "r²SCAN, with Bader's analysis of the density", "program": "our DFT code", "known_error": "In our tests on over 100 crystals, our DFT code's and VASP's mean charges of an element differed by 0.01 e in the median, and by about 0.3 e at most, in perchlorates, where our DFT code's match a calculation with all the electrons."}, "notes": ["A Bader charge is not an oxidation state: in a salt it's usually smaller, and in an alloy it also counts how the atoms share the space.", "Our own script averages the atoms' charges, and gives any maximum of the density on a bond between two like atoms of a non-metal or metalloid to those atoms.", "Electrons between the atoms, as in an electride, count as an atom's unless the density has a maximum there."], "values": {"mean_charges_e": {"Y": 1.5, "Sc": 1.47, "Ni": -1.48}, "mean_basin_volumes_Å3": {"Y": 14.8, "Sc": 11.6, "Ni": 21.5}}, "structure": {"cell": {"a": 6.525}, "sites": [["Y", "4a", 0, 0, 0], ["Sc", "4b", 0.5, 0.5, 0.5], ["Ni", "8c", 0.25, 0.25, 0.25]], "relaxed_in": "r²SCAN", "starting_structure": "a calculated one from the Alexandria database"}, "ground_state": {"method": "r²SCAN", "program": "our DFT code", "energy_above_hull_meV_per_atom": 65, "magnetic_order": "none"}, "notes_on_the_results": {"notes": ["The remaining notes are on the crystal's structure and ground state.", "Another structure of this formula, one from Alexandria in space group Amm2, lies 27 meV per atom below the crystal."]}, "run_times": {"this_property": ["Our DFT code, r²SCAN single point with Bader charges (4 atoms, 15×15×15 k-mesh): 26 s on 4 vCPUs (Intel Xeon)."]}}